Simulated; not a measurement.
{"film": "amorphous In–Ga–Zn oxide (In:Ga:Zn = 1:4:1)", "defect": "an oxygen vacancy", "method": "Plane-wave PAW DFT in VASP 6.6.1, with the potentials In_d, Ga_d_GW, Zn, O and H, at 450 eV, in a periodic amorphous cell of about 72 metal atoms, made self-consistent at the one k-point (¼, ¼, ¼). Each run begins with a rough one in PBEsol, which in a charged cell gives a BRMIX warning, as it starts from neutral atoms. Every run is a single point at a structure that r²SCAN relaxed in our DFT code, in a cell that a learned potential had quenched. A defect's structure is a minimum from a search about one site. It needn't be the lowest there, nor its charge the stable one. The cell has one defect for about 100 O, and a uniform background cancels any charge. Its O are matched to the perfect film's by the least movement, which also names any vacant site, and a distance from the defect is from the nearest of that site and its H. r²SCAN and LAK are meta-GGAs, and HSE06 is a screened hybrid. A hyperfine coupling, as ESR or ENDOR sees it, is between the cell's one unpaired electron and a nucleus, with the atoms at rest, scalar relativity and no spin–orbit coupling. It has an isotropic (Fermi contact) part and a dipolar one, and its principal values include both. The core's polarisation is included for O, and left out for the metals. The nuclear g-factors are 5.586 for ¹H, −0.758 for ¹⁷O, 1.231 for ¹¹⁵In, 1.344 for ⁶⁹Ga and 0.350 for ⁶⁷Zn, from PySCF's table. An atom's spin is that within its own sphere, so the atoms' spins add up to less than one, and H's small sphere holds only about 37% of a neutral H atom's. The spread is the share of the atoms over which the spin lies, by the participation ratio of their spins' sizes. The pattern's standard deviation is that in field of all the ESR lines together, resolved splittings included, from the couplings of all the cell's In, Ga and H, taken as those isotopes, over all directions, at a g of 2 and in a much greater field. It isn't one line's width, and where one nucleus gives most of it, ESR may see separate lines. In, Ga and Zn count as bonded to O within 2.65, 2.35 and 2.5 Å, and to H within 2.45, 2.2 and 2.25, and H to O within 1.3.", "film's_making": "The film is modelled by 8 cubic, periodic and stoichiometric cells of 174 atoms, with no surface and no hydrogen of their own. A learned potential cooled each from a melt, at 10 K/ps from 1,900 to 700 K, at no pressure. r²SCAN relaxed the cells to zero pressure, though a cube keeps a shear stress of about 1 GPa, and aged them: it put a vacancy (neutral, and +2) or a proton at each O, or a hydride beside each metal atom, relaxed, undid that and relaxed again, and kept any form that was over 0.04 eV lower with no O–O or metal–metal bond. A wider search can still find lower ones. A sputtered or ALD film isn't made so, and its structure may differ.", "known_errors": "Such a form is almost never the stable one, and many sites have none. Of about 2,100, 99% lay over the mean of the two neighbouring charges in HSE06, and a neutral H atom by 1.7 to 3.2 eV. In eight small radicals in r²SCAN, each element's largest principal values were on average within 3% of those of PySCF with all electrons. In another, whose spin lies in a p orbital of O, r²SCAN's isotropic part there was 50% too large, and HSE06's 4%. At a Zn with spin in its d shell, the core's term that is left out can exceed the isotropic coupling. In six defects' cells in r²SCAN, four k-points moved the largest isotropic coupling by at most 3%, though in three the gap closed, so a larger cell, which wasn't tried, might not hold the electron so. LAK's and HSE06's values are at r²SCAN's structure, and would differ at their own. No second code has repeated a film.", "lab_check": "Against the largest principal values at ten nuclei, of interstitial Zn in ZnSe, H in CaF₂, muonium in MgO and the radicals ZnH, GaO and InO, HSE06's median miss was 5%, with eight within 30%, which passes our bars of 15% and three quarters. r²SCAN's was 5%, and LAK's 6%. But the only Ga and In among them, in GaO and InO, were 46 and 68% too small in HSE06, 30 and 44% in r²SCAN, and 10 and 12% in LAK. We found no measured coupling of a vacancy, or in a film.", "series": "Hyperfine couplings: oxygen vacancies in amorphous In–Ga–Zn oxide (In:Ga:Zn = 1:4:1)", "cell": {"name": "cell 6, site 145", "atoms_with_no_defect": "In12 Ga48 Zn12 O102", "side_Å": 13.08, "film's_density_g/cm³": 5.53}, "charge": "+1", "metals_about_the_vacant_site_in_the_perfect_film": "Ga3", "atoms_within_4_Å_of_the_defect_or_described_below,_by_their_numbers_in_this_cell,_xyz_in_Å": "the vacant site: 0.00 0.00 0.00; Ga 42: -0.09 -1.63 0.04; Ga 35: 1.30 0.74 -0.93; O 164: -1.69 -1.06 -0.71; Ga 21: -2.31 0.51 0.15; O 137: -1.38 1.85 1.07; O 95: 1.33 2.30 0.04; O 117: -2.05 -0.38 2.04; O 83: 1.78 -0.36 -2.38; O 123: 0.41 1.84 -2.34; O 106: 1.20 -2.78 -0.62; O 115: 3.18 0.40 0.20; O 168: -0.76 -2.88 1.27; O 163: -2.58 1.43 -1.52; Ga 32: -1.85 1.33 2.81; Ga 23: 2.93 2.12 0.90; In 0: -0.80 3.72 0.53; O 172: 1.80 -2.34 2.61; In 7: 0.91 -3.83 -2.46; Ga 19: -3.04 -2.18 -1.44", "electrons": "one more than O²⁻, OH⁻, H⁻ and H₂ need", "spin's_spread": {"r²SCAN": 0.041, "LAK": 0.044, "HSE06": 0.038}, "atom_with_the_most_spin_in_its_sphere": {"r²SCAN": "Ga 42", "LAK": "Ga 42", "HSE06": "Ga 42"}, "nuclei,_which_are_any_H_and_the_atoms_with_the_most_spin_or_contact_density": [{"nucleus": "⁶⁹Ga of atom 42", "neighbours": "O at 1.85, 1.86 and 1.88 Å; nearest metal Ga at 2.92 Å", "from_the_defect_Å": 1.64, "in_the_perfect_film": "O at 1.82, 1.85, 1.88 and 1.88 Å; nearest metal Zn at 2.81 Å", "moved_from_there_Å": 0.29, "spin_in_s,_p_and_d": {"r²SCAN": "0.070 0.089 0.012", "LAK": "0.070 0.085 0.012", "HSE06": "0.072 0.091 0.014"}, "isotropic_coupling_MHz": {"r²SCAN": 1343, "LAK": 1341, "HSE06": 1349}, "principal_values_MHz": {"r²SCAN": [1281, 1287, 1461], "LAK": [1278, 1281, 1464], "HSE06": [1286, 1290, 1470]}}, {"nucleus": "⁶⁹Ga of atom 35", "neighbours": "O at 1.84, 1.88, 1.99 and 2.22 Å; nearest metal Ga at 2.82 Å", "from_the_defect_Å": 1.76, "in_the_perfect_film": "O at 1.80, 1.85, 1.88 and 1.98 Å; nearest metal Ga at 2.89 Å", "moved_from_there_Å": 0.13, "spin_in_s,_p_and_d": {"r²SCAN": "0.042 0.065 0.017", "LAK": "0.040 0.062 0.016", "HSE06": "0.043 0.068 0.018"}, "isotropic_coupling_MHz": {"r²SCAN": 784, "LAK": 770, "HSE06": 781}, "principal_values_MHz": {"r²SCAN": [735, 742, 876], "LAK": [719, 724, 868], "HSE06": [731, 736, 876]}}, {"nucleus": "¹⁷O of atom 106", "neighbours_(and_how_many_O_each_metal_has)": "Ga at 1.85 Å (3 O), In at 2.14 Å (5 O), In at 2.19 Å (6 O)", "from_the_defect_Å": 3.09, "in_the_perfect_film": "Ga at 1.85 Å (4 O), In at 2.11 Å (5 O), In at 2.19 Å (6 O)", "moved_from_there_Å": 0.07, "spin_in_s,_p_and_d": {"r²SCAN": "0.005 0.057 0.000", "LAK": "0.005 0.061 0.000", "HSE06": "0.005 0.056 0.000"}, "isotropic_coupling_MHz": {"r²SCAN": -44.1, "LAK": -46.0, "HSE06": -43.0}, "principal_values_MHz": {"r²SCAN": [-32.1, -32.7, -67.3], "LAK": [-34.3, -34.9, -68.8], "HSE06": [-31.4, -31.7, -65.8]}}, {"nucleus": "¹⁷O of atom 164", "neighbours_(and_how_many_O_each_metal_has)": "Ga at 1.86 Å (3 O), Ga at 1.90 Å (5 O), Ga at 1.90 Å (4 O)", "from_the_defect_Å": 2.12, "in_the_perfect_film": "Ga at 1.83 Å (4 O), Ga at 1.88 Å (4 O), Ga at 1.94 Å (6 O)", "moved_from_there_Å": 0.47, "spin_in_s,_p_and_d": {"r²SCAN": "0.008 0.055 0.000", "LAK": "0.008 0.058 0.000", "HSE06": "0.008 0.052 0.000"}, "isotropic_coupling_MHz": {"r²SCAN": -70.2, "LAK": -72.3, "HSE06": -70.5}, "principal_values_MHz": {"r²SCAN": [-58.7, -59.3, -92.4], "LAK": [-61.3, -61.7, -94.0], "HSE06": [-59.2, -59.9, -92.3]}}, {"nucleus": "⁶⁹Ga of atom 19", "neighbours": "O at 1.83, 1.86, 1.88 and 1.90 Å; nearest metal Zn at 2.84 Å", "from_the_defect_Å": 4.01, "in_the_perfect_film": "O at 1.83, 1.83, 1.86 and 1.87 Å; nearest metal Zn at 2.75 Å", "moved_from_there_Å": 0.33, "spin_in_s,_p_and_d": {"r²SCAN": "0.003 0.005 0.002", "LAK": "0.003 0.005 0.002", "HSE06": "0.003 0.005 0.002"}, "isotropic_coupling_MHz": {"r²SCAN": 64.1, "LAK": 59.9, "HSE06": 57.6}, "principal_values_MHz": {"r²SCAN": [59.5, 60.1, 72.7], "LAK": [55.1, 55.6, 68.9], "HSE06": [53.2, 53.5, 66.0]}}, {"nucleus": "¹¹⁵In of atom 7", "neighbours": "O at 2.07, 2.12, 2.14, 2.14 and 2.14 Å; nearest metal Ga at 3.29 Å", "from_the_defect_Å": 4.64, "in_the_perfect_film": "O at 2.07, 2.11, 2.11, 2.13 and 2.14 Å; nearest metal Ga at 3.28 Å", "moved_from_there_Å": 0.05, "spin_in_s,_p_and_d": {"r²SCAN": "0.002 0.002 0.001", "LAK": "0.002 0.002 0.001", "HSE06": "0.002 0.002 0.001"}, "isotropic_coupling_MHz": {"r²SCAN": 68.2, "LAK": 56.5, "HSE06": 60.9}, "principal_values_MHz": {"r²SCAN": [65.0, 65.7, 73.8], "LAK": [53.3, 53.9, 62.3], "HSE06": [57.9, 58.4, 66.3]}}], "ESR_pattern's_standard_deviation_mT": {"whole": {"r²SCAN": 62.7, "LAK": 62.3, "HSE06": 62.8}, "without_the_nucleus_that_adds_most": {"r²SCAN": 32.4, "LAK": 31.6, "HSE06": 32.0}}, "run_times": ["r²SCAN single point with spin, and hyperfine couplings, in VASP (173 atoms): 1,560 s on 16 vCPUs (AMD EPYC).", "LAK single point with spin, and hyperfine couplings, in VASP (173 atoms): 2,699 s on 16 vCPUs (AMD EPYC).", "HSE06 single point with spin, and hyperfine couplings, in VASP (173 atoms): 3,371 s on 32 vCPUs (Intel Xeon)."]}